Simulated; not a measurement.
{"defect": "a vacancy of O", "place": "2.4 Å into the amorphous In₂O₃ from interface 1, amorphous In₂O₃ under amorphous HfO₂", "stack": "amorphous HfO₂ on amorphous In₂O₃", "series": ["the O vacancy in a stack of amorphous HfO₂ on amorphous In₂O₃, by its depth at interface 1, amorphous In₂O₃ under amorphous HfO₂"], "model": "The clean cell has 250 atoms and is 11.0 × 11.0 Å in the plane. It repeats 14 Å of amorphous In₂O₃ and 12 Å of amorphous HfO₂, with no vacuum. The periodic stack has 14 Å of amorphous In₂O₃ and 12 Å of amorphous HfO₂, with two abrupt interfaces and no hydrogen. Both glasses were melted and quenched together, with walls to keep their cations from mixing, on the learned potential NEP89, and then annealed on the learned potential PET-MAD, while a restraint kept the layers from polarising along the normal. This one was chosen from 8 that r²SCAN relaxed, by their energies, gaps, built-in fields and odd coordinations. r²SCAN aged it by keeping whichever of 420 local disturbances lowered it without ordering the glass further, and relaxed its atoms and its period at a fixed area. It is one model of many possible local structures.", "method": "Plane-wave PAW DFT in our DFT code, with waves that fade out about a cutoff of 510 eV and end at 561, the one k-point (¼, ¼, ¼) and 0.01 eV of Gaussian smearing. The meta-GGA r²SCAN and the screened hybrid HSE06 each relaxed all the atoms, at a fixed lattice. The learned potential PET-MAD, which knows no charge, relaxed 52 starts near this site and proposed 18 forms. Rough neutral single points, and then the relaxed states' orbitals, suggested which charges could be stable with the Fermi level between about -0.3 and 2.3 eV on HSE06's scale below. No charge past ±4 was tried, nor past ±2 in a cell that differs from the clean one only by an O atom or an added H. r²SCAN relaxed the likeliest forms, and some that were built by rule, with the charge +2 or 0. In each charge that it held, it also relaxed any new form among the lowest two that another learned potential found from those forms and 32 or more distortions. That search had two rounds, whose starts and forms are counted together, repeats included. The second had more and other distortions, and handed up to twice as many forms to r²SCAN. HSE06 relaxed the lowest of them and further starts, with the charge +2 or 0. Each charge's lowest state was then solved again, in every functional, with a free spin and a search for lower electronic states. A charge counts only if it stays at the defect. Its periodic images are removed by this study's own solution of Komsa and Pasquarello's model, with a Gaussian charge and a fitted dipole between layers of calculated permittivity, lined up at the far atoms. As a check, HSE06 relaxed each state again in a cell of twice the area, without that search. A layer's band edges are calculated apart, in the same functional on a k-mesh, and lined up by the potential at its inner atoms. They are the bulk material's, and lack a thin layer's confinement, though a monolayer's are those of the lone sheet. A crystal's have r²SCAN's shift from spin–orbit coupling, which nothing else has, and a glass's lie in the tails of its bands. No energy has vibrations or temperature.", "known_errors": "Against 10 measured levels of dangling bonds at Si and SiC under SiO₂, HSE06 was 0.58 eV off on average (28% of the gap). That failed our check, as it did no better between like cases than predicting no change. On Si its +1/0 levels were on average 0.31 eV too low (28%), and its 0/−1 levels 0.13 eV too high (12%). On SiC those of a C adatom over a second-layer C, which may not be the measured centre, were 2.01 eV too high (62%). Against 46 measured levels of main-group defects in bulk crystals, placed in the middle of such stacks' channels, HSE06 gave a value for 43, and was 0.13 eV off on average (7% of the gap). That missed our marks, but beat predicting no change between like cases. Against 24 measured levels of transition metals placed likewise, HSE06 was 0.18 eV off on average (13% of the gap). That passed our check. Against 9 measured levels in insulators, which are less surely assigned, HSE06 gave a value for 7, and was 0.54 eV off on average (8% of the insulator's calculated gap), mostly too low. That missed our marks, but beat predicting no change between like cases. Against 36 measured valence offsets at insulators, HSE06 was 0.73 eV off on average (36% of their size), mostly too low. That missed our marks, but beat predicting no change between like cases. HSE06's isotropic hyperfine couplings were a median of 22% from 9 measured ones. That missed our marks, but beat predicting no change between like cases. A 4×4 k-mesh moved r²SCAN's formation energies of seven defects by up to 0.03 eV (about 1%) in a stack on Si that is 12 Å wide, and a Si vacancy's by 0.18 eV (about 5%) in one of 11 Å. The search for forms had one round unless the method says two, and it can miss a lower one, above all in a glass. After one round, a harder search put some charge over 0.1 eV lower in r²SCAN in 18 of 70 random defects, by 0.55 eV on average (19% of those formation energies) and up to 1.3. After two, a third round did so in 8 of 50 others, by 0.47 eV on average (23% of those formation energies) and up to 1.0. A state with fewer than two unpaired electrons had our DFT code's light search for lower electronic states, and its standard one lowered none of 180 such states. In 139 defects, VASP's r²SCAN levels on the same structures differed by 0.02 eV on average (0.8% of the first layer's HSE06 gap).", "notes": ["In a cell of twice the area, charge +2 relaxed to other bonds, which is part of its change there.", "No vacancy was annealed. An ionic glass can close up around an ionised one, so charge +2 may reach lower forms, which would raise its levels. In two bulk cells of amorphous IGZO, anneals gained 0.5 to 0.9 eV, though much of that may have been the glass's own ageing.", "None of the other charges that were tried gave HSE06 a deep level in that range. This cell can't show a shallow level."], "conventions": "Edges, levels and orbitals count from each functional's own valence edge of amorphous In₂O₃, where that layer comes nearest to the defect. A formation energy has the Fermi level there, and exchanges atoms with O₂ molecules. Atoms keep their numbers in the clean stack. The near atoms' places count from the defect's centre, with z across the layers. Each is at its periodic image nearest that, so a bond may cross the cell's edge. An IAO charge is an atom's charge in our DFT code's intrinsic atomic orbitals.", "the_site_in_the_clean_stack_in_HSE06": {"atoms": [{"atom": "O130", "bonds_angstrom": ["In 2.117", "In 2.149", "In 2.175", "In 2.177"], "bond_angles_degrees": [93.8, 98.9, 101.6, 102.6, 117.9, 143.6], "iao_charge": -0.84}], "distances_between_its_neighbours_angstrom": [3.11, 3.31, 3.33, 3.37, 3.68, 4.11]}, "band_edges_eV": {"HSE06": {"amorphous In₂O₃": {"valence": 0.0, "conduction": 2.04}, "amorphous HfO₂": {"valence": -0.26, "conduction": 5.3}}, "HISS": {"amorphous In₂O₃": {"valence": 0.0, "conduction": 2.96}, "amorphous HfO₂": {"valence": -0.28, "conduction": 6.07}}, "TASK": {"amorphous In₂O₃": {"valence": 0.0, "conduction": 2.02}, "amorphous HfO₂": {"valence": -0.26, "conduction": 5.06}}, "r²SCAN": {"amorphous In₂O₃": {"valence": 0.0, "conduction": 1.12}, "amorphous HfO₂": {"valence": -0.25, "conduction": 4.19}}}, "lowest held charges as the Fermi level rises through the gap of amorphous In₂O₃": {"HSE06": ["+2"], "HISS": ["+2"], "TASK": ["+2"], "r²SCAN": ["+2"]}, "charge_states": [{"charge": "+2", "formation_energy_eV": {"HSE06": -2.24, "HISS": -3.09, "r²SCAN": -0.39}, "in_HSE06": {"net_spin_moment_mu_B": 0, "atoms": [{"atom": "In44", "bonds_angstrom": {"O104": 2.01, "O96": 2.085, "O112": 2.098, "O111": 2.228, "O239": 2.258}, "iao_charge": 1.21, "iao_charge_in_the_clean_stack": 1.23}, {"atom": "In21", "bonds_angstrom": {"O225": 2.057, "O104": 2.101, "O220": 2.126, "O89": 2.137, "O113": 2.197}, "iao_charge": 1.2, "iao_charge_in_the_clean_stack": 1.2}, {"atom": "In12", "bonds_angstrom": {"O107": 2.051, "O111": 2.077, "O61": 2.127, "O87": 2.19, "O220": 2.214}, "iao_charge": 1.2, "iao_charge_in_the_clean_stack": 1.23}, {"atom": "In29", "bonds_angstrom": {"O102": 2.065, "O112": 2.068, "O250": 2.07, "O87": 2.224, "O116": 2.453}, "iao_charge": 1.22, "iao_charge_in_the_clean_stack": 1.25}, {"atom": "In2", "bonds_angstrom": {"O223": 2.08, "O67": 2.105, "O54": 2.129, "O216": 2.273, "O122": 2.297, "O73": 2.343}, "iao_charge": 1.26, "iao_charge_in_the_clean_stack": 1.25}, {"atom": "O79", "bonds_angstrom": {"In8": 2.082, "In4": 2.127, "In48": 2.134}, "bond_angles_degrees": [106.8, 106.8, 120.4], "iao_charge": -0.81, "iao_charge_in_the_clean_stack": -0.79}, {"atom": "In8", "bonds_angstrom": {"O57": 2.068, "O79": 2.082, "O96": 2.135, "O115": 2.171, "O239": 2.287}, "iao_charge": 1.21, "iao_charge_in_the_clean_stack": 1.21}, {"atom": "O112", "bonds_angstrom": {"In29": 2.068, "In44": 2.098, "In18": 2.103}, "bond_angles_degrees": [97.4, 127.1, 133.2], "iao_charge": -0.82, "iao_charge_in_the_clean_stack": -0.81}], "distances_across_the_defect_angstrom": {"In44–In21": 3.38, "In44–In12": 3.62, "In12–In29": 3.63, "In44–In29": 3.73, "In21–In12": 3.8, "In21–In29": 4.47}, "new_bonds_angstrom": {"In2–O216": 2.27, "In13–O174": 2.28, "In29–O116": 2.45, "In44–O111": 2.23, "In51–O61": 2.25, "Hf139–O220": 2.56, "Hf139–O250": 2.35}, "broken_bonds_angstrom": {"In2–O79": 3.0, "In8–O112": 2.74, "In13–O90": 2.83, "In23–O96": 2.66, "In24–O61": 3.47, "In34–O86": 2.75, "In39–O109": 2.87, "In51–O111": 3.2, "O129–Hf131": 3.12, "Hf139–O224": 3.34, "Hf166–O197": 3.06, "Hf169–O183": 3.26}, "largest_move_of_a_host_atom_angstrom": {"within 5 Å": 1.09, "beyond": 0.54}, "included_correction_for_periodic_images_eV": 0.23, "near_atoms_angstrom": {"In12": [0.14, 2.0, -0.77], "O220": [-1.81, 1.26, -0.01], "In21": [-2.23, -0.81, 0.2], "O112": [1.65, -1.71, -0.32], "In44": [0.33, -1.43, -1.92], "In29": [2.11, -0.35, 1.17], "O87": [2.13, 1.11, -0.51], "O250": [0.55, 0.17, 2.42], "O111": [0.19, 0.74, -2.42], "O104": [-1.64, -1.72, -1.6], "O113": [-1.96, -0.15, 2.27], "O89": [-1.3, -2.42, 1.26], "O107": [0.08, 2.88, 1.08], "Hf139": [-1.16, 1.79, 2.41], "Hf142": [-0.48, -1.7, 3.02], "O116": [1.49, -2.36, 2.43], "In15": [2.59, 0.9, -2.62], "O96": [1.83, -1.08, -3.32], "O102": [3.75, 0.81, 1.68], "O61": [0.88, 3.77, -1.69], "In18": [2.43, -3.42, 0.62], "O239": [0.91, -3.59, -2.22], "O225": [-4.17, -1.26, -0.3], "In8": [2.99, -2.67, -2.51], "O57": [4.51, -1.59, -1.62], "O115": [3.56, -4.22, -1.09], "O73": [0.55, -0.72, -6.36], "O79": [4.12, -3.02, -4.22], "O223": [0.93, -3.34, -5.67], "O67": [3.42, -0.37, -6.02], "In48": [4.95, -1.14, -4.8], "In2": [2.41, -2.14, -6.52], "In4": [-5.27, -4.41, -4.19], "O122": [4.66, -2.41, -6.89], "O216": [2.47, -1.17, -8.58], "O54": [2.53, -3.9, -7.71]}}, "change of HSE06's formation energy in a cell of twice the area, eV": -0.01, "higher_forms_without_the_electronic_search": {"HSE06": [{"eV_higher": 0.07, "net_spin_moment_mu_B": 0, "new_bonds_angstrom": {"In2–O216": 2.3, "In13–O174": 2.23, "In29–O91": 2.4, "In44–O111": 2.23, "In51–O61": 2.24}, "broken_bonds_angstrom": {"In2–O79": 2.94, "In8–O112": 2.68, "In13–O90": 2.94, "In23–O96": 2.59, "In24–O61": 3.41, "In34–O86": 2.71, "In39–O109": 2.76, "In51–O111": 3.16, "O129–Hf131": 3.05, "Hf169–O183": 3.05}}], "r²SCAN": [{"eV_higher": 0.08, "net_spin_moment_mu_B": 0, "new_bonds_angstrom": {"In2–O216": 2.36, "In13–O174": 2.29, "In16–O184": 2.41, "In29–O91": 2.39, "In44–O111": 2.22, "In51–O61": 2.27, "Hf138–O227": 2.6}, "broken_bonds_angstrom": {"In2–O79": 2.77, "In8–O112": 2.66, "In13–O90": 2.76, "In24–O61": 3.39, "In51–O111": 3.12, "O129–Hf131": 2.99, "Hf169–O183": 2.99}}, {"eV_higher": 0.17, "net_spin_moment_mu_B": 0, "new_bonds_angstrom": {"In2–O216": 2.4, "In13–O174": 2.37, "In29–O91": 2.39, "In51–O61": 2.46}, "broken_bonds_angstrom": {"In2–O79": 2.71, "In8–O112": 2.58, "In13–O90": 2.63, "In24–O61": 3.07, "In51–O83": 2.72}}]}}], "to_add_to_HSE06's_formation_energies_eV": {"with O from amorphous In₂O₃ that is in equilibrium with the element In": -2.47}, "charges_tried_and_not_held": {"HSE06": {"0": "an electron lay in the stack's own empty states, wholly or in part"}, "r²SCAN": {"0": "an electron lay in the stack's own empty states, wholly or in part"}}, "agreement_of_the_functionals": {"formation_energies_of_one_sign": "1 of 1"}, "run_times": ["r²SCAN relaxation in our DFT code, 12 runs (249 to 250 atoms): 114 to 557 s each on 16 vCPUs (AMD EPYC, Intel Xeon).", "search of the defect's forms with the learned potential PET-MAD, 2 runs (249 atoms): 270 to 321 s each on 16 vCPUs (AMD EPYC, Intel Xeon).", "r²SCAN single point with a search for lower states in our DFT code, 3 runs (249 to 250 atoms): 163 to 660 s each on 32 vCPUs (AMD EPYC, Intel Xeon).", "r²SCAN rough single points on the proposed forms in our DFT code, 6 runs (249 atoms): 37 to 232 s each on 16 vCPUs (AMD EPYC, Intel Xeon).", "relaxations with a learned potential, and not DFT, 2 runs (249 atoms): 9 to 14 s each on one shared H100.", "HSE06 relaxation in our DFT code (250 atoms): 29 s on one H200.", "HSE06 single point with a search for lower states in our DFT code (250 atoms): 55 s on one H200.", "HSE06 relaxation in our DFT code, 3 runs (249 atoms): 514 to 1,326 s each on 32 vCPUs (AMD EPYC, AMD EPYC 9755, Intel Xeon).", "HSE06 single point with a search for lower states in our DFT code (249 atoms): 2,757 s on 32 vCPUs (Intel Xeon).", "HISS single point with a search for lower states in our DFT code (249 atoms): 2,146 s on 32 vCPUs (Intel Xeon).", "HISS single point with a search for lower states in our DFT code (250 atoms): 83 s on one H200.", "TASK single point with a search for lower states in our DFT code, 2 runs (249 to 250 atoms): 154 to 523 s each on 32 vCPUs (AMD EPYC, AMD EPYC 9755).", "HSE06 relaxation in our DFT code, 2 runs (499 to 500 atoms): 877 to 2,024 s each on 60 vCPUs (AMD EPYC, Intel Xeon)."]}